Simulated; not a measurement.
{"property": "migration barrier, by several methods", "host": "Al2O3", "host_structure": "θ-phase", "defect": "interstitial Mo", "charge": 2, "unpaired_electrons": 2, "definition": "The highest point of the lowest path that was found on which the guest can travel without end in at least one direction, counted from the defect's lowest form (a form is a relaxed local minimum), at a fixed charge and spin. As for diffusion in equilibrium, the path needn't pass through that form, though a guest that starts there has to get out of it first. The guest may take a host atom's site while that atom stays beside it (within 3.3 Å for the lowest form, unless the path has a lower one, and about 4.7 Å on the way, or 0.3 Å more in the larger cell). It leaves out the energy to form the defect, and any trapping at others. That path is r²SCAN's, for travel along [0 1 0]. A rough first look in r²SCAN tried the charges +6, +5, +4, +3 and +2. This one was taken as the lowest of those over part of the gap. It needn't be the stable one at a given Fermi level.", "in_every_method": "The structures are r²SCAN's, in fixed supercells on the host's r²SCAN lattice, and the other methods' values are at those. A method shares the doubts of those that it builds on. There is no zero-point, thermal or spin–orbit term, and the two functionals have no added dispersion term. The number of unpaired electrons is held. A charged cell has a uniform background, and no correction, which would nearly cancel in a barrier.", "check_against_measurements": "The only measured barriers of interstitials in oxides were of H, Li and He in TiO₂, SnO₂ and In₂O₃. The methods agreed far better with each other than with those. The search can miss a lower form or path, which no later method would mend, and a measured barrier can include trapping or be along a harder direction.", "methods": [{"method": "r²SCAN", "program": "dft", "how": "Plane-wave PAW DFT, on the host's r²SCAN lattice, with the supercell fixed and all atoms free. Forms were relaxed from many starts and joined by climbing-image elastic bands, in r²SCAN at 420 eV, in 100 sites with one mean-value k-point. The search then went on from its low forms and hops in 240 sites with the Γ point. In all it took 333 relaxations and 320 bands in r²SCAN. r²SCAN's barrier is from single points on the deciding structures, at 520 eV with one mean-value k-point. Those runs were made earlier, and aren't among the times below.", "known_error": "It missed 5 measured barriers in oxides by 0.42 eV on average (at worst 1.16 too low).", "barrier_eV": 0.83}, {"method": "HSE06", "program": "dft", "how": "r²SCAN's value, plus the change from r²SCAN to HSE06 in self-consistent single points, in 100 sites at 520 eV with one mean-value k-point.", "known_error": "It missed 5 measured barriers in oxides by 0.44 eV on average (at worst 1.17 too low).", "barrier_eV": 0.94}, {"method": "RPA+ on r²SCAN's orbitals", "program": "dft", "how": "r²SCAN's value, plus the change from r²SCAN to exact exchange with random-phase correlation and a local short-range correction, evaluated once on r²SCAN's orbitals. That is for the whole cell of 100 sites at 500 eV, without the cores' correlation, at the one k-point (½, ½, 0).", "known_error": "It missed 5 measured barriers in oxides by 0.47 eV on average (at worst 1.16 too low). Another k-point moved its change by up to 0.24 eV in a test with a small gap, and by 0.03 or less in four others.", "barrier_eV": 0.91, "each_run_with_its_scf": ["16.9 minutes on 32 vCPUs, with 23 GiB", "15.0 minutes on 32 vCPUs, with 23 GiB"]}, {"method": "RPA+ on HSE06's orbitals", "program": "dft", "how": "HSE06's value, plus the change from HSE06 to exact exchange with random-phase correlation and a local short-range correction, evaluated once on HSE06's orbitals. That is for the whole cell of 100 sites at 500 eV, without the cores' correlation, at the one k-point (½, ½, 0).", "known_error": "It missed 5 measured barriers in oxides by 0.47 eV on average (at worst 1.16 too low). Other k-points moved its change by up to 0.05 eV in five hops in Si and Ge.", "barrier_eV": 0.92, "each_run_with_its_scf": ["25.5 minutes on 32 vCPUs, with 36 GiB", "20.8 minutes on 32 vCPUs, with 37 GiB"]}, {"method": "CCSD(T) embedded in RPA+", "program": "dft", "how": "The value in RPA+ on HSE06's orbitals, plus the change when coupled cluster with singles, doubles and perturbative triples replaces it for a region around the defect, in the same cell and at the same k-point. It keeps about 8 to 11 virtual natural orbitals for each occupied one, with an MP2 correction for more. The rest of the crystal stays in RPA+.", "known_error": "It missed 5 measured barriers in oxides by 0.46 eV on average (at worst 1.13 too low). A larger region or more virtual orbitals moved it by up to 0.03 eV in five simple closed-shell hops.", "why_null": "It wasn't run, since a region of whole shells, with all the nearest neighbours of the atoms that change, would have over about 33 occupied orbitals, the limit that was set for these machines' memory.", "barrier_eV": null}], "structures": {"about": "r²SCAN's places in the smaller cell, in Å, of the atoms near the change, at the minimum and then at the saddle, where like atoms are paired by nearness. The saddle needn't lie beside the minimum, so the arrows needn't show a single hop, and an atom's periodic image may be nearer to the guest than the place that is shown.", "unit_cell_ang": [[11.807, 0.0, 0.0], [0.0, 2.909, 0.0], [-1.365, 0.0, 5.451]], "supercell_ang": [[4.539, -7.273, 5.451], [-4.539, -7.273, -5.451], [2.729, 0.0, -10.903]], "atoms": ["Mo 0.00 0.00 0.00 → -0.71 0.63 -0.88", "Al 4.62 -0.35 -1.88 → 3.55 -0.05 -2.11", "Al 2.31 0.05 -1.06 → 1.49 -0.01 0.10", "O 1.84 -1.29 0.26 → 1.87 -1.60 0.56", "O 1.82 1.32 0.28 → 1.93 1.56 0.59", "O 5.03 0.03 -3.50 → 4.81 0.02 -3.36", "O 3.03 -1.24 -2.20 → 2.71 -1.54 -2.44", "O 3.99 0.06 -0.29 → 3.71 -0.03 -0.33", "O 2.62 1.39 -2.30 → 2.72 1.47 -2.40", "O 0.69 -0.06 -1.88 → 0.98 -0.13 -1.62", "O 6.14 -1.34 -1.55 → 6.23 -1.43 -1.55", "O -0.71 0.01 1.79 → -0.49 0.11 1.27", "O -1.87 1.35 -0.29 → -2.39 1.59 -0.35", "O -1.87 -1.35 -0.30 → -1.94 -1.23 -0.41", "O -1.07 1.45 -3.33 → -1.07 1.32 -3.10", "O 6.24 1.35 -1.60 → 6.31 1.49 -1.56", "O 0.39 2.86 -1.60 → 0.43 2.65 -1.47", "Al -2.30 1.47 -2.03 → -2.67 1.49 -2.17", "Al 6.87 0.08 -2.92 → 6.56 0.01 -2.71", "Al -2.47 0.01 1.00 → -2.49 0.02 0.97", "Al 0.80 1.51 -2.85 → 0.97 1.44 -2.85", "Al 3.59 -2.90 -2.03 → 3.60 -2.97 -2.04", "Al 3.63 1.52 0.88 → 3.72 1.51 0.84", "Al 3.61 -1.48 0.89 → 3.68 -1.53 0.84", "Al 0.80 -2.73 0.12 → 0.84 -2.95 0.18", "Al 0.78 2.76 0.12 → 0.87 2.88 0.24", "O 3.46 0.02 2.15 → 3.48 -0.02 2.17", "Al -2.34 -1.44 -2.02 → -2.41 -1.39 -2.12", "Al 0.65 -1.50 -2.91 → 0.89 -1.57 -2.76", "O 4.85 -2.90 -3.32 → 4.83 -2.91 -3.33", "Al 3.55 2.84 -2.07 → 3.61 2.92 -2.04", "O 3.98 -2.88 -0.32 → 4.00 -2.94 -0.33", "Al 5.04 -1.44 -4.75 → 4.97 -1.42 -4.72", "Al 6.70 -1.45 0.17 → 6.69 -1.45 0.14", "O -1.14 -1.46 -3.34 → -1.03 -1.44 -3.28", "O -3.26 0.02 -2.31 → -3.46 -0.02 -2.42", "O -0.46 2.89 1.43 → -0.50 2.91 1.38", "O -0.46 -2.88 1.44 → -0.49 -2.84 1.36", "O 0.88 -0.03 -4.18 → 0.96 0.01 -4.09", "O 3.19 -1.48 -4.95 → 3.14 -1.42 -5.07", "O 1.20 -1.47 3.07 → 1.22 -1.40 3.07", "O 0.49 -2.82 -1.63 → 0.50 -2.91 -1.53"]}, "run_times": ["r²SCAN single point, in the DFT code, 2 runs (101 atoms): 14 to 15 s each on 16 vCPUs (AMD EPYC).", "HSE06 single point, in the DFT code, 2 runs (101 atoms): 76 to 90 s each on 16 vCPUs (AMD EPYC).", "RPA+ single point on r²SCAN's orbitals, in the DFT code, 2 runs (101 atoms): 901 to 1,019 s each on 32 vCPUs (AMD EPYC).", "RPA+ single point on HSE06's orbitals, in the DFT code, 2 runs (101 atoms): 1,250 to 1,534 s each on 32 vCPUs (AMD EPYC)."]}